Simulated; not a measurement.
{"formula": "Cu2PuS3", "space_group": "P2_1/m", "property": "magnetic ground state among collinear orders", "method": {"name": "r²SCAN+rVV10", "program": "dft", "known_error": "On compounds of Ce, Yb and the actinides in our tests, it told rightly whether a magnet has a net moment or is an antiferromagnet in 29 of 41, and gave moments to 30 of 43 that have no magnetic order."}, "notes": ["The moments are spins alone, and a site's is that within a sphere whose radius is about 0.4 of its atom's shortest bond.", "A label such as Cu1 counts that element's sites, in the structure's order.", "The values with spin–orbit coupling rest on a further run, with no atom moved and the spins started along c. All the others leave it out. A small change in an actinide's spin doesn't show that the coupling matters little.", "The polarisation is averaged over about 0.1 eV.", "A partly filled 5f shell has several states in r²SCAN, and a calculation can end in one that is up to 0.1 eV per atom above the lowest, with another gap and another ranking of the magnetic orders.", "The moments on plutonium are the spins alone, without the orbital moment, which opposes the spin and is usually as large or larger. The real moments on plutonium, and their order, may be quite different, or they may vanish. With five 5f electrons plutonium's real moment is about 1 μB at most, and with six it is zero, so a larger spin here doesn't mean a larger real moment.", "r²SCAN+rVV10 can give a metal moments that are too large, or that the real one lacks, and can choose the wrong order."], "caution": "Some of these results are doubtful; see the notes after them.", "structure": {"cell": {"a": 6.401, "b": 3.857, "c": 9.376, "beta": 97.53}, "sites": [["Cu", "2e", 0.1037, 0.25, 0.0759], ["Cu", "2e", 0.7449, 0.25, 0.3344], ["Pu", "2e", 0.6646, 0.25, 0.6757], ["S", "2e", 0.0406, 0.25, 0.8294], ["S", "2e", 0.2562, 0.25, 0.5251], ["S", "2e", 0.4593, 0.25, 0.1602]], "relaxed_in": "r²SCAN+rVV10", "starting_structure": "a calculated one from the Alexandria database"}, "values": {"magnetic_order": "ferromagnetic", "kind_of_order_is_decided_in_this_method": false, "net_moment_μB_per_formula_unit": 4.0, "magnetisation_T": 0.41, "site_moments_μB": {"Cu1": -0.13, "Cu2": -0.09, "Pu": 4.2, "S1": -0.11, "S2": -0.08, "S3": -0.1}, "with_spin_orbit": {"sizes_of_spin_moments_μB": {"Pu": 3.97}, "net_spin_moment_μB_per_formula_unit": 3.86}, "without_it_on_the_same_k_points": {"sizes_of_spin_moments_μB": {"Pu": 4.2}, "net_spin_moment_μB_per_formula_unit": 4.0}, "list_of_orders": [{"order": "parallel spins", "energy_meV_per_magnetic_atom": 0}, {"order": "spins opposed in none of the Pu–Pu pairs at 3.86 Å, none at 6.06 Å, none at 6.40 Å and all at 6.96 Å", "energy_meV_per_magnetic_atom": 1.6}, {"order": "spins opposed in none of the Pu–Pu pairs at 3.86 Å, all at 6.06 Å, all at 6.40 Å and all at 6.96 Å", "energy_meV_per_magnetic_atom": 2.3}, {"order": "spins opposed in none of the Pu–Pu pairs at 3.86 Å, all at 6.06 Å, all at 6.40 Å and none at 6.96 Å", "energy_meV_per_magnetic_atom": 5.6}, {"order": "spins opposed in all of the Pu–Pu pairs at 3.86 Å, half at 6.06 Å, none at 6.40 Å and half at 6.96 Å", "energy_meV_per_magnetic_atom": 8.2}]}, "ground_state": {"method": "r²SCAN+rVV10", "program": "dft", "energy_above_hull_meV_per_atom": 110}, "notes_on_the_results": {"notes": ["By their coarse meshes of k-points, the list's energies can be several meV off.", "The magnetic order is undecided, since the lowest states are too close to rank with confidence. One of them has opposed spins and no net moment, and the values are for another.", "This is the lowest state found from 11 collinear starts. The list's distances and energies, per Pu, are from rougher runs with fewer k-points, on the structure relaxed from parallel spins. With the two compared states relaxed and with the full k-points, the best other state lies 1.5 meV per Pu higher. The list leaves out further states, from +8.6 up.", "The minority spin has a gap of 1.51 eV, with the Fermi level within 0.05 eV of its lower edge. r²SCAN puts the filled 5f levels of plutonium too high and the empty ones too low, which can close a gap, and then makes its magnetic order and spin polarisation unreliable."]}}